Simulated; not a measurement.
{"formula": "Ru2VSi", "space_group": "Fm-3m", "property": "relaxed structure and ground state", "method": {"name": "PBE0", "program": "dft", "in_general": "The crystal is relaxed with density functional theory in a plane-wave PAW code, using PBE0, a hybrid functional with a quarter of exact exchange, with spin. DFT starts from a learned potential's guess (PET-MAD or PET-OMat) where that lies near the starting structure, and from the starting structure too where the guess goes far. A few collinear magnetic orders are tried wherever a moment survives, and the relaxation keeps the starting symmetry unless such an order lowers it. All this is at 0 K, for perfectly ordered crystals, without zero-point energy, spin–orbit coupling, a Hubbard U or long-range dispersion forces. Here r²SCAN relaxes each crystal first and searches its magnetic orders. PBE0 then relaxes it again on a coarser k-mesh, and its energy is corrected to the usual mesh by the change that r²SCAN shows between the two. In HSE06, where we tested it, that leaves an error of about 2 meV per atom in an insulator, and up to 20 in a metal. Where both functionals give a crystal no moments and a gap of over 0.15 eV, and r²SCAN shows that the coarser mesh displaces its structure, that is corrected in the same way."}, "caution": "Some of these results are doubtful; see the notes after them.", "structure": {"cell": {"a": 5.886}, "sites": [["Ru", "8c", 0.25, 0.25, 0.25], ["V", "4a", 0, 0, 0], ["Si", "4b", 0.5, 0.5, 0.5]], "relaxed_in": "PBE0", "starting_structure": "a calculated one from the Materials Project", "before_relaxation": {"space_group": "Fm-3m", "cell": {"a": 5.907}, "sites": [["Ru", "8c", 0.25, 0.25, 0.25], ["V", "4a", 0, 0, 0], ["Si", "4b", 0.5, 0.5, 0.5]]}}, "values": {"volume_Å3_per_atom": 12.75, "density_g_per_cm3": 9.16, "band_gap_eV": 0.67, "least_direct_gap_eV": 1.7, "magnetic_order": "antiferromagnetic", "net_spin_moment_μB_per_formula_unit": 0.0, "largest_atomic_spin_moment_μB": 1.04}, "notes_on_the_results": {"notes": ["Relaxed Ru₂VSi: space group Fm-3m, 4 atoms in the primitive cell, 12.75 Å³ per atom, 9.16 g/cm³", "Neighbours: Ru has 4 V at 2.55 Å, 4 Si at 2.55 Å and 6 Ru at 2.94 Å. V has 8 Ru at 2.55 Å and 6 Si at 2.94 Å. Si has 8 Ru at 2.55 Å and 6 V at 2.94 Å.", "Formation energy: −0.964 eV per atom, from hcp Ru (space group P6_3/mmc), bcc V (space group Im-3m) and Si (space group Fd-3m).", "Magnetism: antiferromagnetic, with no net moment. Spins are opposed in 2/3 of the V–V pairs at 4.16 Å and in none at 5.89 Å. The spins form alternating (100) layers, 2.9 Å apart. The moments within atomic spheres, whose radii are about 0.4 of each atom's shortest bond and so grow with it, are V ±1.04 μB. r²SCAN searched the magnetic orders from five collinear starts, and its best with opposed spins was then relaxed in PBE0, as were parallel spins. In PBE0 it lies 433 meV per V below them, give or take 80 on these k-meshes. So that difference isn't given as the energy between orders. In r²SCAN itself, the best order with opposed spins lies 3.0 meV per V below parallel spins.", "PBE0 began from r²SCAN's result, and ran on a coarser k-mesh. r²SCAN makes this crystal a metal, unlike PBE0, so it can't correct the energy for that mesh, which may leave it off by a few meV per atom.", "r²SCAN had relaxed the crystal to 12.81 Å³ per atom.", "Band gap (PBE0): 0.67 eV, indirect. The least direct gap is 1.70 eV. That is in the zone of the magnetic cell, which is twice as large as the crystal's primitive cell and folds its bands. On this structure r²SCAN has no gap."]}, "run_times": {"this_calculation": ["The learned potential PET-OMat, first guess at the structure, which DFT may not use (4 atoms): 7 s on 4 vCPUs (Intel Xeon).", "r²SCAN single point, 12 runs: from 3 s (4 atoms, 6×6×6 k-mesh, spin-polarised) to 32 s (8 atoms, 864 k-points, spin-polarised) on 4 vCPUs, summing to 2.9 min.", "r²SCAN single point (8 atoms, 2,048 k-points, spin-polarised): 16 s on 16 vCPUs (AMD EPYC).", "r²SCAN relaxation, 2 runs (4 atoms, spin-polarised, 4 steps): 5 s (9×9×9 k-mesh) and 17 s (16×16×16 k-mesh) on 4 vCPUs (Intel Xeon 6975P-C).", "r²SCAN relaxation (8 atoms, 2,048 k-points, spin-polarised, 4 steps): 22 s on 16 vCPUs (AMD EPYC).", "PBE0 single point, 2 runs (8 atoms, spin-polarised): 55 s (245 k-points) and 57 s (216 k-points) on 16 vCPUs (Intel Xeon).", "PBE0 single point, 4 runs (spin-polarised): from 54 s (4 atoms, 432 k-points) to 7.5 min (8 atoms, 245 k-points) on 16 vCPUs, summing to 11 min.", "PBE0 relaxation (8 atoms, 216 k-points, spin-polarised, 4 steps): 2.0 min on 16 vCPUs (Intel Xeon).", "PBE0 relaxation (4 atoms, 432 k-points, spin-polarised, 4 steps): 81 s on 16 vCPUs (AMD EPYC).", "r²SCAN single point with band energies (8 atoms, 864 k-points, bands at 207 k-points, spin-polarised): 28 s on 16 vCPUs (Intel Xeon).", "PBE0 single point with band energies (8 atoms, 245 k-points, bands at 4 k-points, spin-polarised): 54 s on 16 vCPUs (AMD EPYC).", "Together these used 5.1 vCPU-hours."]}}